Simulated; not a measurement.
{"formula": "Rb2Zn2AsP", "space_group": "P-6m2", "property": "point defect", "of": {"defect": "P vacancy"}, "method": {"name": "r²SCAN+rVV10 supercell at one k-point, searched from several starting structures in PBEsol, corrected for its size, and set against HSE06's band edges", "program": "VASP 6.6.1, with our DFT code for the band edges and the permittivity, and pydefect 0.10.1 for the correction", "known_error": "Seven anion vacancies' levels were 0.6 eV from measured ones on average; formation energies were 0.5 eV off for Schottky and Frenkel pairs, nearly all in halides, and a like calculation of neutral oxygen vacancies was 0.8 eV off."}, "notes": ["Charges from +3 to −1 were calculated, in a supercell of 54 atoms whose images lie 10.8 Å apart. There, at one mean-value k-point, away from Γ, VASP relaxed 13 defect structures with PBEsol, and then, with r²SCAN+rVV10, the best at each charge that the defect held. A relaxation stops, often at its first step in the second functional, once it is predicted to gain under 4 meV more in the first or 8 meV in the second, and that gain is counted. One that runs out of steps may have up to 50 meV left. The size correction (after Kumagai and Oba) uses a static permittivity of 6.7 to 13.0 by axis."], "caution": "Some of these results are doubtful; see the notes after them.", "structure": {"cell": {"a": 4.144, "c": 10.777}, "sites": [["Rb", "2g", 0, 0, 0.2472], ["Zn", "1c", "1/3", "2/3", 0], ["Zn", "1f", "2/3", "1/3", 0.5], ["As", "1d", "1/3", "2/3", 0.5], ["P", "1e", "2/3", "1/3", 0]], "relaxed_in": "r²SCAN+rVV10", "starting_structure": "a calculated one from the Open Quantum Materials Database"}, "values": {"host_band_gap_eV": 1.18, "stable_charges": [1, 0], "further_charges_may_be_stable": true, "transition_levels": [{"charges": "+1/0", "above_valence_band_eV": null, "below_conduction_band_eV": null}], "formation_energy_with_fermi_level_at_valence_band_top_eV": {"+3": 2.26, "+2": 1.66, "+1": 1.56, "0": null, "-1": 4.15}, "formation_energy_with_fermi_level_in_mid_gap_eV": 2.15, "growth_for_these_energies": {"favours_the_defect": "most", "chemical_potentials_from_elements_at_0_K_eV": {"P": -1.32}, "in_equilibrium_with": ["the phases into which the crystal would decompose, in its place", "solid RbZnAs (structure by analogy)", "solid RbZnP (structure by analogy)", "solid RbZn₁₃ from the Materials Project", "solid Rb₄ZnAs₂ (structure by analogy)"]}, "opposite_growth": {"chemical_potentials_from_elements_at_0_K_eV": {"P": -0.29}, "in_equilibrium_with": ["the phases into which the crystal would decompose, in its place", "solid RbZnP (structure by analogy)", "solid Rb₃P₇ (structure by analogy)", "solid ZnP₂ from the Materials Project"], "adds_to_formation_energy_eV": 1.03}, "unpaired_electrons": {"+1": 0, "0": 1}}, "ground_state": {"method": "r²SCAN+rVV10", "program": "our DFT code", "energy_above_hull_meV_per_atom": 7, "magnetic_order": "none"}, "notes_on_the_results": {"notes": ["Aligned by the mean electrostatic potential, HSE06's valence-band top lies 0.23 eV below r²SCAN+rVV10's, and its conduction-band bottom 0.14 eV above r²SCAN+rVV10's, whose gap is 0.81 eV with the supercell's settings. Unless it is said below, a deep level stays put while those edges move, so its depth changes by that edge's shift.", "It isn't known whether the defect can turn negative.", "At a charge of +1, its 3 nearest Zn (at first 2.39 Å away) move by 0.2 to 0.5 Å outwards. At a charge of 0 the defect has the localised electron. 22% of its orbital is on one Zn, with 16% on another Zn and 19% in all on three P, up to 6.2 Å away. The first Zn's 2 bonds to P, of 2.27 Å, lengthen by 0.12 Å. The angle between those two bonds closes from 140° to 122°. Of the atoms that hold it, two Zn close from 4.81 to 4.26 Å.", "At a charge of −1 it or the atoms near it can rearrange, but the best such structure that was found misses being stable by 0.52 eV where it comes nearest: its 3 nearest Zn (at first 2.39 Å away) move by up to 0.3 Å outwards and 0.1 Å inwards.", "These energies put the crystal 7 meV per atom above its competing phases of other formulas, which is within the functional's error, so it is taken as level with them, which narrows the chemical potentials' range or fixes them.", "The following capture's numbers are only for information, and aren't settled, since the energy of one of its two charges isn't. At a charge of 0 the defect can capture a hole from the valence-band top, which frees 0.89 eV. The atoms then move, by 4.7 amu^½ Å in mass-weighted distance, and give 0.37 eV to phonons, so the emission peaks at 0.52 eV. Of that relaxation, 0.09 eV is the correction for the cell's size, mostly for the ions' polarisation beyond it. The motion and its forces are only those within the cell. By the forces that set off that motion, the phonons' mean energy is 18 meV, and so the Huang–Rhys factor is 21. That makes the band 0.19 eV wide at half its height in the cold, and 0.33 eV at 300 K. The two states' parabolas cross 0.18 eV up, which is the classical barrier to capture without light. Any error in HSE06's gap passes into these energies.", "At a charge of 0 the electron is loosely trapped. In our tests such ones came out up to 1.1 eV deeper than in HSE06, so that charge's energy and levels aren't settled.", "These numbers aren't settled, and are only for information. With the Fermi level at the valence-band top, the formation energy came out at 2.45 eV at a charge of 0. A localised carrier's energy is from an orbital of the distorted cell without it, and moves with its band edge from r²SCAN to HSE06. Counted from the valence-band top, the runs put the level (+1/0) at 0.89 eV.", "The remaining notes are on the crystal's structure and ground state.", "At its size, the gap in r²SCAN+rVV10 is typically 20 to 40% too narrow, by our tests, and can be under half the real one."]}, "run_times": {"this_property": ["Our DFT code, r²SCAN single point, 2 runs (6 atoms): 12 s (324 k-points) and 13 s (108 k-points) on 4 vCPUs (Intel Xeon).", "Our DFT code, r²SCAN single point with band energies, 3 runs (6 atoms): from 11 s (192 k-points, bands at 3 k-points) to 33 s (192 k-points, bands at 87 k-points) on 4 vCPUs (Intel Xeon), summing to 56 s.", "Our DFT code, HSE06 single point with band energies (6 atoms, 147 k-points, bands at 1 k-point): 38 s on 16 vCPUs (Intel Xeon).", "Our DFT code, r²SCAN DFPT Γ-point phonons, permittivity and Born charges with their ground state (6 atoms, 192 k-points, 3,200-point k-mesh for the density and further k-points of its own for the field's response): 1.7 min on 16 vCPUs (Intel Xeon).", "pydefect, finite-size charge corrections, 19 runs: 2 to 6 s each on 4 vCPUs, summing to 63 s.", "Its runs, timed or not, include those on the perfect crystal, and any on an element, but not those behind its hull of competing phases."]}}